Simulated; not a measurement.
{"formula": "MgCu5Ge2", "space_group": "P4/mmm", "property": "optical response and colour of a metal", "method": {"name": "r²SCAN", "program": "dft", "known_error": "In our tests on 21 metals, its reflectance near 633 nm missed the measured one by 4 percentage points in the median, but by 19 to 28 in copper, TiN and AuAl₂, and in an earlier test by 38 in VN."}, "notes": ["The spectrum is that of independent particles, without local fields or spin–orbit coupling. The free electrons' damping isn't calculated, but taken as 0.1 eV. The transitions between bands are smeared by 0.1 eV, and their lifetimes, which would smooth peaks and dips, are left out.", "A reflectance is a flat surface's at normal incidence, and the colour is that of its mirror reflection in daylight. They and ε are means over polarisations. The film is free-standing and has that mean ε, and the sunlight is AM1.5G. The sphere is far smaller than the wavelength, and a value for a range is a mean over photon energy. The dip is the lowest clear local minimum from 390 to 750 nm, and its place is only rough.", "r²SCAN puts the filled d bands of Cu too high, so any transitions from them begin too low, in a true metal by some tenths of an eV.", "The lowest plasmon is taken as the first energy at which ε₁ rises through zero with an ε₂ under 2, or under 5 if that zero is sharp. The strongest peak of energy loss can lie far higher. Over 8 eV ε₁ often grazes zero, so the plasmon can be many eV wide, and another zero could have counted. Its energy hasn't been tested against measurement."], "values": {"unscreened_plasma_energy_of_free_electrons_eV": 5.98, "least_unscreened_plasma_energy_over_polarisations_eV": 5.78, "polarisation_of_plasmon_and_onset": "none, as they are those of the mean ε", "lowest_plasmon_eV": 15.14, "interband_onset_eV": null, "reflectance_percent": {"450 nm": 61, "550 nm": 60, "633 nm": 56, "650 nm": 55}, "permittivity_at_633_nm": {"ε1": 2.6, "ε2": 24}, "dip_in_reflectance": {"wavelength_nm": 720, "reflectance_percent": 53}, "interband_ε2": {"0.5 eV": 28, "0.75 eV": 47, "1 eV": 29, "1.25 eV": 23, "1.5 eV": 21, "2 eV": 24, "3 eV": 16, "5 eV": 7.5}, "colour_CIELAB": {"L*": 82, "a*": -3, "b*": -2, "C*": 4}, "sunlight_absorbed_by_an_opaque_piece_percent": 36, "daylight_through_a_10_nm_film_percent": 16, "width_of_hyperbolic_range_eV": 0.0, "absorption_of_a_small_sphere_in_water_um2_per_um3": {"400 to 700 nm": 12, "700 to 1350 nm": 5.8}, "mean_interband_ε2_from_800_to_2500_nm": 31}, "structure": {"cell": {"a": 4.059, "c": 6.456}, "sites": [["Mg", "1a", 0, 0, 0], ["Cu", "1d", 0.5, 0.5, 0.5], ["Cu", "4i", 0, 0.5, 0.2679], ["Ge", "1b", 0, 0, 0.5], ["Ge", "1c", 0.5, 0.5, 0]], "relaxed_in": "r²SCAN", "starting_structure": "a calculated one from the Open Quantum Materials Database"}, "ground_state": {"method": "r²SCAN", "program": "dft", "energy_above_hull_meV_per_atom": 109, "magnetic_order": "none"}, "notes_on_the_results": {"notes": ["The free electrons' plasma energy is 5.98 eV (5.8 across c and 6.3 along c). The mean ε₁ first rises through zero at 1.72 eV, but with an ε₂ of 21 that is too damped to count as a plasmon. The lowest zero that is sharp, or has little loss, is the plasmon at 15.14 eV.", "Up to 8 eV, the mean ε₂ of the transitions between bands has local peaks of 48 at 0.7 eV and 26 at 2.2 eV. It is already over 1 at 0.3 eV, the lowest energy that is looked at, so no onset is given. A clear window, in which it stays under 1 just above the plasmon, is looked for only where the plasmon lies under 5 eV.", "At 633 nm, by axis, ε is 8.6 + 22i across c and −9.3 + 28i along c. Depending on the polarisation, it reflects 51% across c and 65% along c, a contrast of 15 points by the unrounded values.", "The absorption of a small sphere of it in water has no strong, clear peak between 0.5 and 5 eV, but rises to 70 μm² per μm³ by 5 eV. The sphere's plasmon needs ε₁ near −3.5 and a small ε₂.", "From 1.57 eV to 2.37 eV, ε₁ is negative for one polarisation and positive for another. But to count as hyperbolic it has to be larger in size than ε₂ in both, and no such range is 0.05 eV wide. Within that stretch it comes nearest at 2.02 eV, where ε is 8.5 + 24i across c and −9.9 + 28i along c."]}, "run_times": {"this_property": ["r²SCAN single point with independent-particle optics (8 atoms, 576 k-points, 102 bands, k·p interpolation between the k-points): 98 s on 4 vCPUs (Intel Xeon)."]}}